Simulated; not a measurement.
{"formula": "ZrMo3B2C2", "space_group": "Amm2", "property": "Bader charges", "method": {"name": "r²SCAN, with Bader's analysis of the density", "program": "our DFT code", "known_error": "In our tests on over 100 crystals, our DFT code's and VASP's mean charges of an element differed by 0.01 e in the median, and by about 0.3 e at most, in perchlorates, where our DFT code's match a calculation with all the electrons."}, "notes": ["Sites are numbered by element in the order of the structure's list, and are given only where an element's atoms differ by 0.05 e or more.", "A Bader charge is not an oxidation state: in a salt it's usually smaller, and in an alloy it also counts how the atoms share the space.", "Our own script averages the atoms' charges, and gives any maximum of the density on a bond between two like atoms of a non-metal or metalloid to those atoms.", "Electrons between the atoms, as in an electride, count as an atom's unless the density has a maximum there."], "values": {"mean_charges_e": {"Zr": 1.9, "Mo": 1.02, "B": -0.79, "C": -1.69}, "charges_of_unlike_sites_e": {"Mo1": 0.94, "Mo2": 0.77, "Mo3": 1.35, "C1": -1.59, "C2": -1.79}, "mean_basin_volumes_Å3": {"Zr": 10.7, "Mo": 12.7, "B": 8.8, "C": 10.8}}, "structure": {"cell": {"a": 3.154, "b": 3.182, "c": 17.535}, "sites": [["Zr", "2a", 0, 0, 0], ["Mo", "2a", 0, 0, 0.2424], ["Mo", "2b", 0.5, 0, 0.3801], ["Mo", "2b", 0.5, 0, 0.6264], ["B", "2a", 0, 0, 0.8422], ["B", "2b", 0.5, 0, 0.784], ["C", "2a", 0, 0, 0.1273], ["C", "2b", 0.5, 0, 0.5041]], "relaxed_in": "r²SCAN", "starting_structure": "a calculated one from the Materials Project"}, "ground_state": {"method": "r²SCAN", "program": "our DFT code", "energy_above_hull_meV_per_atom": 63, "magnetic_order": "none"}, "run_times": {"this_property": ["Our DFT code, r²SCAN single point with Bader charges (8 atoms, 1,056 k-points): 46 s on 4 vCPUs (AMD EPYC)."]}}